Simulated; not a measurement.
{"formula": "La2Pt2O5", "space_group": "P4_2/m", "property": "band gap", "method": {"name": "HSE06, without phonons or spin–orbit coupling, but for the values that name the coupling", "program": "dft", "known_error": "We have no test on such crystals, and in our tests on nine compounds of Pd, Pt or Ir without moments, none an oxide, fluoride or chloride, HSE06 missed the measured gap by 0.3 eV on average, either way."}, "notes": ["If this gap lies between the filled and the empty d levels of Pt, excitations within that shell can absorb light far below it.", "HSE06's band edges were sought on its k-mesh, at points where the ground state's bands lie at or near their edges, and where its own levels pointed to a narrower gap. So a place that symmetry doesn't fix is usually taken from those bands, and is only rough.", "The change that spin–orbit coupling makes to the gap is from HSE06 made self-consistent with it.", "Coordinates of k are in the reciprocal axes of the conventional cell."], "values": {"band_gap_eV": 3.25, "gap_type": "indirect, but nearly direct", "valence_top_at": "near k = (0.41, 0.3, 0)", "conduction_bottom_at": "M", "least_direct_gap_eV": 3.28, "least_direct_gap_at": "M", "band_gap_with_spin_orbit_eV": 3.02, "gap_type_with_spin_orbit": "direct, or nearly so", "least_direct_gap_with_spin_orbit_eV": 3.02}, "structure": {"cell": {"a": 6.752, "c": 5.601}, "sites": [["La", "4j", 0.1065, 0.2615, 0], ["Pt", "4j", 0.4024, 0.6918, 0], ["O", "2e", 0, 0, 0.25], ["O", "8k", 0.2004, 0.5929, 0.2429]], "relaxed_in": "r²SCAN", "starting_structure": "a guess, made by putting other elements into another crystal's structure, and relaxing or resizing it with learned potentials"}, "ground_state": {"method": "r²SCAN", "program": "dft", "energy_above_hull_meV_per_atom": 0, "band_gap_eV": 2.05, "band_gap_with_spin_orbit_eV": 1.99, "magnetic_order": "none"}, "notes_on_the_results": {"notes": ["At their nearest, the two edges' k-points lie 0.21 Å⁻¹ apart."]}, "run_times": {"this_property": ["HSE06 single point with band energies, 2 runs (18 atoms): 17 s (3×3×3 k-mesh, bands at 2 k-points) and 23 s (36 k-points, bands at 6 k-points) on 16 vCPUs (AMD EPYC).", "HSE06+SOC single point with band energies (18 atoms, 3×3×3 k-mesh, bands at 2 k-points): 93 s on 32 vCPUs (AMD EPYC).", "Together these used 60 vCPU-minutes."]}}